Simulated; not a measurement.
{"formula": "YGe2", "space_group": "Cmcm", "property": "surface energy and work function", "of": {"face": "(1 1 1)", "termination": "half a plane of Ge, with Ge at 0.83 Å beneath it as cut"}, "method": {"name": "r²SCAN on a slab", "program": "dft", "known_error": "In our r²SCAN tests, work functions were 0.2 eV too low on average and up to 0.7 (37 faces of 16 crystals), and five elements' mean surface energies within 21% of measurement; compounds' are untested."}, "notes": ["The surface stress is rough: in our test on one face of a metal, it went from 0.8 to 1.9 N/m with the mesh and the thickness.", "The cut leaves half of one plane on each side, and a face that ends in a whole plane can have very different values.", "The cut breaks 21.3 Y–Ge (2.95 to 3.25 Å) and 10.6 Ge–Ge (2.50 to 2.79 Å) bonds per nm², for the two new faces together.", "The slab is bare and stoichiometric. A learned potential (PET-OMat) chose its cut and starting positions, from which r²SCAN relaxed it. A reconstruction may have been missed, and no other thickness was tried."], "caution": "Some of these results are doubtful; see the notes after them.", "structure": {"cell": {"a": 3.992, "b": 16.644, "c": 3.881}, "sites": [["Y", "4c", 0, 0.1068, 0.25], ["Ge", "4c", 0, 0.4526, 0.25], ["Ge", "4c", 0, 0.7455, 0.25]], "relaxed_in": "r²SCAN", "starting_structure": "a guess, made by putting other elements into another crystal's structure, and relaxing or resizing it with learned potentials", "slab": {"atoms": 30, "thickness_A": 13.7, "surface_cell": {"a": 5.57, "b": 8.56, "gamma": 99.6}}}, "values": {"surface_energy_J_per_m2": 0.71, "work_function_eV": 3.78, "tensile_surface_stress_averaged_over_directions_N_per_m": 1.1, "outer_atoms_move_out_from_slab_middle_A": {"Ge": -0.94}}, "ground_state": {"method": "r²SCAN", "program": "dft", "energy_above_hull_meV_per_atom": 33, "magnetic_order": "none"}, "notes_on_the_results": {"notes": ["Relaxing forms new Ge–Ge bonds of 2.54 Å in place of severed ones.", "It moves Ge atoms by up to 2.0 Å, so the values are of a face that has rearranged, and may no longer end as it was cut."]}, "run_times": {"this_property": ["The learned potential PET-OMat, first guess at the structure, which DFT may not use (6 atoms): 8 s on 4 vCPUs (Intel Xeon).", "The learned potential PET-OMat, screening and relaxations of candidate slabs, 3 runs (at most 112 atoms): from 27 s (1 face) to 3.7 min (14 faces) on 16 vCPUs, summing to 4.8 min.", "r²SCAN relaxation in a fixed cell, 4 runs (cell with vacuum): from 12 s (12 atoms, 100 k-points, 4 steps) to 48 s (24 atoms, 50 k-points, 8 steps) on 16 vCPUs (AMD EPYC), summing to 2.3 min.", "r²SCAN single point, 7 runs: from 9 s (6 atoms, 1,568 k-points) to 62 s (30 atoms, 70 k-points, cell with vacuum) on 16 vCPUs, summing to 3.2 min.", "Together these used 2.8 vCPU-hours.", "These runs were for 4 cuts of its faces together."]}}